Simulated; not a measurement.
{"formula": "(NH4)2CdNi(SCN)6", "space_group": "P2_1/c", "property": "electric field gradients and quadrupole couplings", "method": {"name": "r²SCAN+rVV10", "program": "our DFT code", "known_error": "In our tests on 74 crystals, none a known magnet or with a U, 83 quadrupole couplings lay typically 10% from the measured ones, but small ones can be far off, and in four salts with nearly degenerate d orbitals Fe's Mössbauer splittings were mostly 1.6 to 3 times too large."}, "notes": ["The gradients are for atoms at rest. Vzz is the tensor's principal value of largest size. A coupling is the size of eQVzz/h, for the isotope's tabulated quadrupole moment Q (Stone, IAEA, INDC(NDS)-0833, 2021). A site's number counts its element's sites in the structure's order.", "The gradient at Ni is less sure than the known error says. In our repeats of gradients over 0.3 × 10²¹ V/m² that passed our other checks, our DFT code's and VASP's sizes differed by over a quarter at 17 of 48 sites of Ni and 12 of 44 of Ir, against 4% of all others.", "The gradients are those of the magnetic state, whose order, uneven filling of the orbitals or slight distortion can give a site a gradient or an asymmetry that the structure's symmetry forbids. Where it makes a site's atoms differ, the largest is given. An NQR line leaves out the hyperfine field of that order, which would split it.", "Our tests had no ²H, and no ¹⁴N in a molecule. Where water or a CH₃, NH₃ or NH₄ group turns, a measured coupling is an average, and can be far smaller.", "The remaining notes are on the crystal's structure and ground state.", "Without a U, the gap in r²SCAN+rVV10 of a compound with moments on an open d shell can be several times too narrow.", "r²SCAN+rVV10 can choose the wrong magnetic order, or give one to a crystal that really has none."], "caution": "The crystal's structure or ground state is in some doubt; see the notes after the results.", "structure": {"cell": {"a": 8.607, "b": 8.587, "c": 14.025, "beta": 122.24}, "sites": [["Cd", "2a", 0, 0, 0], ["Ni", "2d", 0.5, 0, 0.5], ["C", "4e", 0.1141, 0.0402, 0.2682], ["C", "4e", 0.2269, 0.6532, 0.0599], ["C", "4e", 0.4131, 0.187, 0.0871], ["N", "4e", 0.2483, 0.1439, 0.7228], ["N", "4e", 0.26, 0.0228, 0.3486], ["N", "4e", 0.3555, 0.6149, 0.0581], ["N", "4e", 0.4466, 0.2062, 0.5499], ["H", "4e", 0.1533, 0.1518, 0.6374], ["H", "4e", 0.1903, 0.0932, 0.7634], ["H", "4e", 0.2969, 0.2528, 0.7547], ["H", "4e", 0.3577, 0.0755, 0.7381], ["S", "4e", 0.0469, 0.6988, 0.066], ["S", "4e", 0.0881, 0.5736, 0.3459], ["S", "4e", 0.3653, 0.0403, 0.1428]], "relaxed_in": "r²SCAN+rVV10", "starting_structure": "a measured one from the Crystallography Open Database"}, "values": {"sites": {"Cd": {"Vzz_1e21_V_per_m2": 1.49, "asymmetry": 0.71}, "Ni": {"Vzz_1e21_V_per_m2": 1.07, "asymmetry": 0.73, "isotope": "61Ni", "quadrupole_coupling_size_MHz": 4.17, "highest_NQR_line_MHz": 2.26}, "C1": {"Vzz_1e21_V_per_m2": -2.88, "asymmetry": 0.06}, "C2": {"Vzz_1e21_V_per_m2": -2.94, "asymmetry": 0.08}, "C3": {"Vzz_1e21_V_per_m2": -2.78, "asymmetry": 0.05}, "N1": {"Vzz_1e21_V_per_m2": 0.3, "asymmetry": 0.58, "Vzz_axis": "at 36° to the line to its nearest atom, an H", "isotope": "14N", "quadrupole_coupling_size_MHz": 0.15, "highest_NQR_line_MHz": 0.134}, "N2": {"Vzz_1e21_V_per_m2": -3.94, "asymmetry": 0.25, "Vzz_axis": "towards a neighbouring C", "isotope": "14N", "quadrupole_coupling_size_MHz": 1.95, "highest_NQR_line_MHz": 1.58}, "N3": {"Vzz_1e21_V_per_m2": -4.05, "asymmetry": 0.32, "Vzz_axis": "towards a neighbouring C", "isotope": "14N", "quadrupole_coupling_size_MHz": 2.0, "highest_NQR_line_MHz": 1.66}, "N4": {"Vzz_1e21_V_per_m2": -4.12, "asymmetry": 0.32, "Vzz_axis": "towards a neighbouring C", "isotope": "14N", "quadrupole_coupling_size_MHz": 2.03, "highest_NQR_line_MHz": 1.69}, "H1": {"Vzz_1e21_V_per_m2": 2.92, "asymmetry": 0.01, "isotope": "2H", "quadrupole_coupling_size_MHz": 0.201, "highest_NQR_line_MHz": 0.152}, "H2": {"Vzz_1e21_V_per_m2": 2.84, "asymmetry": 0.01, "isotope": "2H", "quadrupole_coupling_size_MHz": 0.196, "highest_NQR_line_MHz": 0.148}, "H3": {"Vzz_1e21_V_per_m2": 3.09, "asymmetry": 0.02, "isotope": "2H", "quadrupole_coupling_size_MHz": 0.213, "highest_NQR_line_MHz": 0.161}, "H4": {"Vzz_1e21_V_per_m2": 2.92, "asymmetry": 0.02, "isotope": "2H", "quadrupole_coupling_size_MHz": 0.202, "highest_NQR_line_MHz": 0.152}, "S1": {"Vzz_1e21_V_per_m2": 21.4, "asymmetry": 0.25, "isotope": "33S", "quadrupole_coupling_size_MHz": 35.9, "highest_NQR_line_MHz": 18.1}, "S2": {"Vzz_1e21_V_per_m2": 21.5, "asymmetry": 0.28, "isotope": "33S", "quadrupole_coupling_size_MHz": 36.0, "highest_NQR_line_MHz": 18.2}, "S3": {"Vzz_1e21_V_per_m2": 22.3, "asymmetry": 0.33, "isotope": "33S", "quadrupole_coupling_size_MHz": 37.4, "highest_NQR_line_MHz": 19.0}}}, "ground_state": {"method": "r²SCAN+rVV10", "program": "our DFT code", "energy_above_hull_meV_per_atom": 181, "magnetic_order": "ferromagnetic", "kind_of_order_is_decided_in_this_method": false}, "notes_on_the_results": {"notes": ["By Löwdin's projections, N2's p orbital along the axis of Vzz holds 1.45 electrons, and the two across it 1.22 each on average; N3's p orbital along the axis of Vzz holds 1.45 electrons, and the two across it 1.22 each on average; N4's p orbital along the axis of Vzz holds 1.45 electrons, and the two across it 1.21 each on average. These counts move charge from anions to cations, so they compare only between sites with like neighbours, and to about 0.03 electron. In our tests such counts followed large changes of a gradient, but not always those of about 10%.", "The remaining notes are on the crystal's structure and ground state.", "The magnetic order is undecided, since the lowest states are too close to rank with confidence. The spins lie 8.2 Å or more apart and hardly couple, so they would be paramagnetic at all but the lowest temperatures.", "The gap depends on the order: in r²SCAN+rVV10 and on the same k-points, another state, with opposed spins and no net moment, has a gap that is 0.08 eV wider."]}, "run_times": {"this_property": ["Our DFT code, r²SCAN+rVV10 single point with electric field gradients (60 atoms, 54 k-points, spin-polarised): 98 s on 16 vCPUs (AMD EPYC).", "Our DFT code, r²SCAN+rVV10 single point (60 atoms, 54 k-points, spin-polarised): 2.2 min on 16 vCPUs (AMD EPYC).", "Together these used 61 vCPU-minutes."]}}